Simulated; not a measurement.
{"formula": "K2LiSrBr5", "space_group": "Cmc2_1", "property": "orbital make-up of the electronic states", "method": {"name": "r²SCAN+rVV10, with Löwdin's projections of the states", "program": "our DFT code", "known_error": "In our tests on 61 crystals, our DFT code and VASP agreed within 0.05 eV on a centre and 1 point on a share nine times in ten, but another choice of orbitals often changes a share by 10 to 60% of itself, and typically moves a centre by 0.1 eV, or by 0.3 for an early metal's d and 0.7 for a metal's p."}, "notes": ["Our DFT code projects the states on free atoms' orbitals, made orthogonal by Löwdin's method, and our own script averages over energy, so counts and shares are approximate.", "A shell's centre is the mean energy of the middle 80% of its filled states, over all its element's atoms, and its marks are the means around their 10% and 90% points. Its count includes its share of the bonds, so a formally empty shell has one too.", "Energies are from the valence-band top, and states are counted down to −17 eV. A shell may have gaps between its marks, so its centre is a mean and needn't be a level. Weight in a distant band can pull a mark far out, and the centre too.", "The shares of the highest filled and the lowest empty state are means over any states that are degenerate with them. Those within 0.3 eV can differ, since a flatter band nearby can outweigh that state.", "The empty d shell of Sr is projected on for the shares, and not for the counts.", "The d shell of Sr is wide enough to take in part of the neighbours' states, so its weight in the filled states can be too high.", "These states are calculated without spin–orbit coupling, which would split Br 4p.", "The remaining notes are on the crystal's structure and ground state.", "The gap of a halide in r²SCAN+rVV10 is typically 25 to 35% too narrow, by our tests."], "caution": "Some of these results are doubtful; see the notes after them.", "values": {"filled_shells": {"K 3p": {"electrons_per_atom": 6.0, "centre_eV": -11.74, "lower_mark_eV": -11.9, "upper_mark_eV": -11.6}, "Br 4p": {"electrons_per_atom": 5.8, "centre_eV": -1.05, "lower_mark_eV": -1.9, "upper_mark_eV": -0.3}}, "shares_within_0.3_eV_of_the_valence_band_top_percent": {"Br 4p": 98, "the rest": 2}, "shares_within_0.3_eV_of_the_conduction_band_bottom_percent": {"Sr 4d": 54, "Br 4p": 3, "the rest": 43}, "shares_of_the_highest_filled_state_percent": {"Br 4p": 99, "the rest": 1}, "shares_of_the_lowest_empty_state_percent": {"Sr 4d": 3, "the rest": 96}}, "structure": {"cell": {"a": 4.458, "b": 18.723, "c": 13.531}, "sites": [["K", "4a", 0, 0.104, 0], ["K", "4a", 0, 0.1236, 0.3528], ["Li", "4a", 0, 0.4566, 0.2533], ["Sr", "4a", 0, 0.2008, 0.658], ["Br", "4a", 0, 0.0392, 0.6652], ["Br", "4a", 0, 0.2894, 1.0059], ["Br", "4a", 0, 0.3155, 0.3108], ["Br", "4a", 0, 0.3591, 0.6749], ["Br", "4a", 0, 0.4927, 0.9182]], "relaxed_in": "r²SCAN+rVV10", "starting_structure": "a calculated one from the Alexandria database"}, "ground_state": {"method": "r²SCAN+rVV10", "program": "our DFT code", "energy_above_hull_meV_per_atom": 20, "magnetic_order": "none"}, "notes_on_the_results": {"notes": ["The highest energy at which K 3p holds most of the states is −11.55 eV, and the next band begins 9.25 eV above that.", "The rest of the states lies in shells that aren't named, such as most elements' outer s, or in no orbital, as between the atoms. At the conduction-band bottom it is so large that the named shells are a poor description. Most metals' empty p shells aren't projected on, so their neighbours' counts and shares take in part of that weight."]}, "run_times": {"this_property": ["Our DFT code, r²SCAN+rVV10 single point with density of states, 2 runs (18 atoms, 108 k-points, 676-point k-mesh for the density of states): 2.9 to 3.7 min each on 16 vCPUs (Intel Xeon).", "Of these, the runs added for the analysis of the shells (methods run: r²SCAN+rVV10) used 60 vCPU-minutes.", "Of these, the runs added for the analysis of the band edges (methods run: r²SCAN+rVV10) used 46 vCPU-minutes.", "A calculation may also rest on runs that weren't added for it."]}}